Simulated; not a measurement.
{"formula": "IrZn2", "space_group": "Cmcm", "property": "orbital make-up of the electronic states", "method": {"name": "r²SCAN, with Löwdin's projections of the states", "program": "our DFT code", "known_error": "In our tests on 61 crystals, our DFT code and VASP agreed within 0.05 eV on a centre and 1 point on a share nine times in ten, but another choice of orbitals often changes a share by 10 to 60% of itself, and typically moves a centre by 0.1 eV, or by 0.3 for an early metal's d and 0.7 for a metal's p."}, "notes": ["Our DFT code projects the states on free atoms' orbitals, made orthogonal by Löwdin's method, and our own script averages over energy, so counts and shares are approximate.", "A shell's centre is the mean energy of the middle 80% of its filled states, over all its element's atoms, and its marks are the means around their 10% and 90% points. Its count includes its share of the bonds, so a formally empty shell has one too.", "In our tests against measurement (in arXiv:1505.05245 and arXiv:2007.11150), r²SCAN put the d states of Zn and Cd 1.6 to 3.2 eV too high.", "Energies are from the Fermi level, and states are counted down to −12 eV, or −17 for Zn 3d. A shell may have gaps between its marks, so its centre is a mean and needn't be a level. Weight in a distant band can pull a mark far out, and the centre too.", "Densities of states are of both spins, and are converged to about 5%, except beside narrow peaks and in dips. Those at the Fermi level are averaged over about 0.1 eV, so beside a steep edge they take in its tail.", "These states are calculated without spin–orbit coupling, which would split Ir 5d."], "caution": "Some of these results are doubtful; see the notes after them.", "values": {"filled_shells": {"Ir 5d": {"electrons_per_atom": 8.6, "centre_eV": -2.41, "lower_mark_eV": -5.6, "upper_mark_eV": -0.9}, "Zn 3d": {"electrons_per_atom": 10.0, "centre_eV": -7.25, "lower_mark_eV": -7.9, "upper_mark_eV": -6.4}}, "states_at_the_fermi_level_per_eV_per_atom": 0.2, "mean_states_per_eV_per_atom_in_ranges_from_the_fermi_level": {"−1.5 to 0 eV": 0.73, "−0.3 to 0 eV": 0.23, "0 to 0.3 eV": 0.19, "0 to 1.5 eV": 0.22}, "shares_at_the_fermi_level_percent": {"Ir 5d": 45, "Zn 3d": 3, "the rest": 52}, "states_at_the_fermi_level_per_eV_per_atom_of_its_element": {"Ir 5d": 0.27, "Zn 3d": 0.009}}, "structure": {"cell": {"a": 2.986, "b": 13.16, "c": 4.163}, "sites": [["Ir", "4c", 0, 0.1049, 0.25], ["Zn", "4c", 0, 0.4375, 0.25], ["Zn", "4c", 0, 0.7687, 0.25]], "relaxed_in": "r²SCAN", "starting_structure": "a calculated one from the Alexandria database"}, "ground_state": {"method": "r²SCAN", "program": "our DFT code", "energy_above_hull_meV_per_atom": 6, "magnetic_order": "none"}, "notes_on_the_results": {"notes": ["Within 1.5 eV of the Fermi level the density of states, per eV and atom and averaged over about 0.1 eV, is highest (1.30) at −1.25 eV. Within 1.5 eV of the Fermi level it is lowest (0.18) at +0.35 eV.", "The rest of the states lies in shells that aren't named, such as most elements' outer s, or in no orbital, as between the atoms. At the Fermi level it is so large that the named shells are a poor description. Most metals' empty p shells aren't projected on, so their neighbours' counts and shares take in part of that weight."]}, "run_times": {"this_property": ["Our DFT code, r²SCAN single point with density of states (6 atoms, 1,296 k-points, 7,744-point k-mesh for the density of states): 24 s on 16 vCPUs (AMD EPYC)."]}}